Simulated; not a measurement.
{"formula": "MgZr(BO3)2", "space_group": "R-3", "property": "spin–orbit splittings at the band edges", "method": {"name": "r²SCAN with spin–orbit coupling", "program": "dft", "known_error": "In our tests on 11 semiconductors with no atom heavier than tellurium, r²SCAN's split-off energies were typically 5% under the measured ones (in Carrier and Wei, arXiv:cond-mat/0403409), while its gaps are usually too narrow, and its spin splittings have had only one test against measurement (Sakano et al., arXiv:1205.3005)."}, "notes": ["The bands, and so the gap, were made self-consistent with spin–orbit coupling, with no atom moved.", "The crystal has an inversion, which with time reversal keeps every level twofold, so no band's spins are split.", "Coordinates of k are in the reciprocal axes of the conventional cell.", "The remaining notes are on the crystal's structure and ground state.", "The gap in r²SCAN is typically 20 to 30% too narrow, by our tests."], "values": {"r²SCAN_gap_without_the_coupling_eV": 4.84, "r²SCAN_gap_with_the_coupling_eV": 4.84, "valence_top_at": "zone-boundary point k = (0.5, 0, 0.5)", "conduction_bottom_at": "zone-boundary point k = (0, 0.5, 1)", "valence_spin_splitting_meV": 0, "valence_spin_splitting_coefficient_α_eV_Å": 0, "conduction_spin_splitting_meV": 0, "conduction_spin_splitting_coefficient_α_eV_Å": 0}, "structure": {"cell": {"a": 4.753, "c": 15.169}, "sites": [["Mg", "3a", 0, 0, 0], ["Zr", "3b", 0, 0, 0.5], ["B", "6c", 0, 0, 0.2515], ["O", "18f", 0.0021, 0.2908, 0.2502]], "relaxed_in": "r²SCAN", "starting_structure": "a calculated one, made by putting other elements into a structure from the Materials Project or the Crystallography Open Database and relaxing it with the learned potential PET-OMat"}, "ground_state": {"method": "r²SCAN", "program": "dft", "energy_above_hull_meV_per_atom": 16, "magnetic_order": "none"}, "notes_on_the_results": {"notes": ["Without the coupling, neither edge is a threefold level that lies clear of the other bands, so no split-off energy is given."]}, "run_times": {"this_property": ["r²SCAN+SOC single point with band energies (10 atoms, 100 k-points, with a search for the band edges over many further k-points): 6 s on 16 vCPUs (AMD EPYC)."]}}